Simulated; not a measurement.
{"formula": "Ag9ZnIn2", "space_group": "P4/mmm", "property": "optical response and colour of a metal", "method": {"name": "r²SCAN", "program": "dft", "known_error": "In our tests on 21 metals, its reflectance near 633 nm missed the measured one by 4 percentage points in the median, but by 19 to 28 in copper, TiN and AuAl₂, and in an earlier test by 38 in VN."}, "notes": ["The spectrum is that of independent particles, without local fields or spin–orbit coupling. The free electrons' damping isn't calculated, but taken as 0.1 eV. The transitions between bands are smeared by 0.1 eV, and their lifetimes, which would smooth peaks and dips, are left out.", "A reflectance is a flat surface's at normal incidence, and the colour is that of its mirror reflection in daylight. They and ε are means over polarisations. The film is free-standing and has that mean ε, and the sunlight is AM1.5G. The sphere is far smaller than the wavelength, and a value for a range is a mean over photon energy.", "r²SCAN puts the filled d bands of Ag too high, so any transitions from them begin too low, in a true metal by some tenths of an eV.", "The lowest plasmon is taken as the first energy at which ε₁ rises through zero with an ε₂ under 2, or under 5 if that zero is sharp."], "values": {"unscreened_plasma_energy_of_free_electrons_eV": 7.62, "least_unscreened_plasma_energy_over_polarisations_eV": 6.84, "polarisation_of_plasmon_and_onset": "across c", "lowest_plasmon_eV": null, "interband_onset_eV": null, "reflectance_percent": {"450 nm": 73, "550 nm": 83, "633 nm": 87, "650 nm": 87}, "permittivity_at_633_nm": {"ε1": -21, "ε2": 7.5}, "interband_ε2": {"0.5 eV": 71, "0.75 eV": 35, "1 eV": 15, "1.25 eV": 11, "1.5 eV": 13, "2 eV": 6.3, "3 eV": 5.3, "5 eV": 3.4}, "plasmonic_quality_−ε1/ε2_at_633_nm": 2.8, "colour_CIELAB": {"L*": 93, "a*": -2, "b*": 8, "C*": 8}, "sunlight_absorbed_by_an_opaque_piece_percent": 15, "daylight_through_a_10_nm_film_percent": 37, "width_of_hyperbolic_range_eV": 0.0, "absorption_of_a_small_sphere_in_water_um2_per_um3": {"400 to 700 nm": 22, "700 to 1350 nm": 1.6}, "mean_interband_ε2_from_800_to_2500_nm": 24}, "structure": {"cell": {"a": 4.171, "c": 12.234}, "sites": [["Ag", "1a", 0, 0, 0], ["Ag", "2e", 0, 0.5, 0.5], ["Ag", "2g", 0, 0, 0.3277], ["Ag", "4i", 0, 0.5, 0.1569], ["Zn", "1c", 0.5, 0.5, 0], ["In", "2h", 0.5, 0.5, 0.3289]], "relaxed_in": "r²SCAN", "starting_structure": "a calculated one from the Alexandria database"}, "ground_state": {"method": "r²SCAN", "program": "dft", "energy_above_hull_meV_per_atom": 17, "magnetic_order": "none"}, "notes_on_the_results": {"notes": ["The free electrons' plasma energy is 7.62 eV (8.0 across c and 6.8 along c). The plasmon is given for light polarised across c, where the crystal conducts best. That polarisation's ε₁ first rises through zero at 7.42 eV, but with an ε₂ of 2.2 that is too damped to count as a plasmon. With such a loss a zero counts only if its width is under a fifth of its energy, and this one's width is 6.80 eV. That polarisation has no plasmon up to 22 eV.", "Up to 8 eV, the mean ε₂ of the transitions between bands has a local peak of 5.5 at 3.1 eV. For light polarised across c, the ε₂ of the transitions between bands is already over 1 at 0.3 eV, the lowest energy that is looked at, so no onset is given.", "At 633 nm, depending on the polarisation, it reflects 88% across c and 85% along c, a contrast of 2 points by the unrounded values.", "The absorption of a small sphere of it in water has no strong, clear peak between 0.5 and 5 eV, but rises to 116 μm² per μm³ by 5 eV. The sphere's plasmon needs ε₁ near −3.5 and a small ε₂.", "From 7.29 eV to 7.42 eV, ε₁ is negative for one polarisation and positive for another. But to count as hyperbolic it has to be larger in size than ε₂ in both, and no such range is 0.05 eV wide. Within that stretch it comes nearest at 7.36 eV, where ε is −0.04 + 2.3i across c and 0.04 + 2.2i along c."]}, "run_times": {"this_property": ["r²SCAN single point with independent-particle optics (12 atoms, 288 k-points, 172 bands, k·p interpolation between the k-points): 2.8 min on 4 vCPUs (Intel Xeon)."]}}